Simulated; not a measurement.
{"material": "amorphous SiO₂/largely crystalline HfO₂ with an oxide layer of 50% Dy and 50% Ga", "family": "dipole layers between amorphous silica and largely crystalline hafnia", "design": {"dopant": "Ga", "codopant": "Dy", "share": 50}, "added_cations_1e14_per_cm2": {"Dy": 3.63, "Ga": 3.63}, "method": "Learned potentials made this structure. NEP89 quenched the two films, and PET-MAD relaxed them, and then, with every mass set to 25 u, melted the middle of the stack at 5000 K, held it at 3200 K for 4.5 ps, cooled it to 1400 K in 9 ps and then to 100 K, and relaxed it. r²SCAN in our DFT code at 500 eV (PAW, Γ point, dipole correction) then relaxed it for up to 12 steps, towards 0.12 eV/Å. Atoms tagged 0 stayed where the potentials put them, and those tagged 2 moved as one body. The undoped stacks' and crystalline oxides' values were calculated beforehand in our DFT code, with the same PAW files. A threshold shift is the vacuum step of a blank, which is the same stack with a layer of HfO₂, less this stack's. The learned potential is poor for open 4f shells, so it melted Y in place of Dy, and only the DFT relaxation tells the two apart. There Dy is trivalent, with its 4f electrons held in the core, so their levels are left out of the gap.", "check_against_measurements": "This method missed its check: for six elements, differences between mean shifts were 0.32 V off, where 0.25 was allowed and predicting no change gives 0.44. That supports a large change's direction, and not its size. The other quantities are unchecked. Measured with Dy alone, in other stacks: about −0.25 V from a 1 nm cap, of which an unknown share reached the interface (Van Elshocht et al., Journal of Vacuum Science and Technology B 27, 209, 2009). No measured shift was compared for Ga.", "limits": "There is no silicon channel, gate metal or fixed charge, and the layer was put at the interface by hand. The potentials have no explicit long-range electrostatics. PET-MAD's energies favour large dipoles more than r²SCAN's do, so it probably exaggerates differences between layers. The slab's free faces can set its gap. The melt's height is fixed by an assumed volume for each oxide, which the added thickness mostly repeats.", "note": "This is one small glass. Its step scatters from glass to glass by 0.6 to 1.2 V, depending on the layer, so only the mean of many is a prediction. A state's shares are as our DFT code divides it among the atoms, and another division would give other shares.", "caution": "Some of these results are doubtful; see the notes after them.", "zero_of_the_shifts": "The blank only adds HfO₂ to HfO₂, which should shift nothing, yet its vacuum step lies 0.26 ± 0.05 V from that of the stack with no layer, for an unknown cause. So the zero of these shifts is unsure by about that much, and those from the blank were mostly more negative than the measured ones. This layer's mean shift is negative from the blank and positive from the stack with no layer, so the calculation doesn't show which way it moves a threshold.", "threshold_shift_of_all_cells_V": {"mean": -0.204, "standard_error": 0.069, "cells": 127, "mean_from_the_stack_with_no_layer": 0.061}, "r2SCAN": {"vacuum_step_hafnia_less_silica_eV": -2.557, "slab_gap_eV": 4.166, "highest_filled_state_shares": {"O": 0.96, "Si": 0.03, "Hf": 0.0, "Ga": 0.01, "Dy": 0.0}, "lowest_empty_state_shares": {"O": 0.45, "Si": 0.01, "Hf": 0.46, "Ga": 0.02, "Dy": 0.07}, "threshold_shift_V": 0.558, "largest_force_left_eV_per_angstrom": 0.317, "dopants": {"Dy": {"effective_coordination_number": 5.39, "oxygen_bond_angstrom": 2.266, "share_of_its_oxygens_on_Si": 0.4, "share_of_its_oxygens_on_Hf": 0.6}, "Ga": {"effective_coordination_number": 3.86, "oxygen_bond_angstrom": 1.841, "share_of_its_oxygens_on_Si": 0.64, "share_of_its_oxygens_on_Hf": 0.29}}, "Si_O_Si_bridges": 41, "oxygens_on_one_Si": 14, "O_O_bonds": 0}, "HSE06_on_that_structure": {"vacuum_step_hafnia_less_silica_eV": -2.685, "slab_gap_eV": 5.27}, "structure_from_the_learned_potentials": {"cell_angstrom": [10.5, 10.5, 29.0], "elements": "O O O O Si O O Si O O O Si O O Si O O Si O O O O O O O O O O Si O Si O Si O O Si O Si O O O O Si O Si O O Si O O Si Si Si O O Si O O O O O Si Si O Si Si O Si Si Si O O O O O O O O O O O Hf Hf O Hf Hf O O O O O O O O O O O O O Hf O Hf O Hf O O O Hf O O O O Hf O O O O O Hf O Hf O Hf Hf Hf Hf Hf Hf Hf Hf O O O Hf Hf O O Hf O O O Hf O Hf O O Ga Ga O Dy Ga O O Dy O O Dy O O Dy O Ga O O", "tags": "10111101010011110011001101001001100010001001010101010111000000010100100111211111222121211122212122222212121112221111221211211111212212222222111211111111111111111111", "positions_angstrom": [[0.869, 1.714, 10.11], [8.316, 8.392, 5.515], [4.315, 3.588, 11.761], [4.602, 0.643, 15.055], [3.266, 0.916, 14.112], [0.865, 3.766, 11.678], [6.318, 6.711, 5.337], [4.88, 2.053, 11.782], [1.421, 1.264, 5.591], [6.319, 9.931, 10.582], [6.534, 1.057, 6.016], [5.37, 5.598, 6.028], [3.853, 9.623, 10.238], [4.384, 5.136, 9.634], [7.465, 8.977, 11.225], [3.761, 1.186, 12.59], [9.181, 1.003, 5.657], [1.27, 0.757, 8.888], [8.146, 9.464, 12.594], [9.413, 2.072, 12.03], [0.269, 9.429, 5.792], [5.67, 9.144, 5.824], [6.949, 7.444, 11.399], [4.366, 6.111, 12.06], [2.613, 5.385, 7.632], [6.58, 4.912, 11.156], [7.86, 4.992, 8.193], [8.038, 2.604, 7.374], [4.957, 4.94, 11.117], [3.978, 0.631, 5.792], [2.709, 4.539, 6.248], [8.911, 6.007, 10.268], [4.153, 6.328, 13.631], [3.137, 3.019, 6.545], [5.168, 0.045, 8.089], [8.206, 8.943, 8.416], [1.425, 9.7, 9.445], [0.126, 0.5, 6.174], [1.202, 4.577, 5.655], [2.591, 0.856, 7.961], [2.339, 2.1, 14.628], [9.595, 8.329, 7.837], [6.825, 8.054, 6.098], [2.802, 5.558, 14.125], [2.78, 1.459, 6.46], [4.921, 1.543, 10.245], [8.992, 4.563, 5.853], [7.756, 6.031, 11.436], [10.44, 6.802, 5.863], [7.869, 6.347, 15.775], [10.389, 5.257, 6.336], [2.548, 8.688, 10.072], [3.793, 6.082, 8.472], [3.081, 7.418, 9.141], [9.483, 3.533, 9.788], [6.34, 6.956, 15.449], [3.939, 5.173, 5.36], [8.042, 10.459, 7.85], [7.034, 8.044, 7.727], [0.086, 0.824, 7.787], [4.993, 6.322, 7.429], [9.786, 8.22, 6.222], [7.77, 4.099, 6.843], [8.506, 8.94, 9.985], [9.235, 4.966, 9.062], [5.074, 0.011, 9.719], [6.305, 4.276, 6.185], [5.329, 0.082, 6.466], [10.38, 2.776, 10.905], [7.97, 1.132, 6.738], [10.423, 5.112, 7.97], [3.797, 7.89, 13.889], [2.585, 5.144, 19.091], [2.239, 2.212, 18.613], [5.852, 7.051, 23.609], [10.039, 7.057, 20.004], [4.734, 3.449, 19.997], [7.34, 3.374, 19.569], [4.723, 0.169, 20.018], [4.473, 9.046, 18.162], [8.614, 1.8, 21.847], [1.894, 8.797, 23.235], [4.48, 0.048, 22.136], [7.524, 8.579, 18.254], [9.728, 3.55, 22.136], [6.289, 5.035, 19.586], [5.892, 5.295, 21.653], [7.82, 5.961, 18.731], [1.851, 10.491, 19.692], [10.374, 3.593, 19.818], [8.294, 7.046, 23.661], [3.042, 0.048, 23.66], [3.365, 5.298, 21.848], [4.744, 1.937, 17.789], [0.601, 7.05, 23.607], [10.26, 1.001, 17.635], [5.852, 3.547, 23.611], [0.644, 8.796, 21.65], [3.042, 3.547, 23.663], [1.894, 5.297, 23.235], [8.293, 0.047, 23.659], [7.146, 8.797, 23.237], [7.736, 0.877, 14.51], [1.894, 1.796, 23.235], [2.227, 7.544, 19.362], [0.642, 5.298, 21.649], [9.799, 0.001, 19.964], [0.762, 8.771, 19.598], [5.14, 7.052, 19.902], [3.365, 1.799, 21.847], [8.616, 8.797, 21.846], [8.614, 5.299, 21.845], [8.8, 7.118, 17.563], [2.303, 10.064, 14.159], [7.275, 1.291, 17.496], [5.378, 7.216, 16.708], [8.293, 3.549, 23.663], [5.892, 1.79, 21.653], [3.824, 6.852, 18.252], [0.642, 1.789, 21.651], [3.51, 3.681, 18.049], [6.413, 8.474, 14.838], [7.145, 1.796, 23.237], [5.975, 8.988, 19.545], [3.35, 0.415, 18.455], [0.662, 5.42, 19.467], [0.488, 1.654, 19.406], [1.445, 6.033, 15.836], [4.479, 3.549, 22.139], [6.168, 1.836, 19.432], [3.042, 7.047, 23.661], [5.893, 8.796, 21.653], [2.508, 4.462, 16.528], [9.73, 0.049, 22.134], [7.145, 5.298, 23.238], [3.365, 8.798, 21.846], [0.602, 3.55, 23.605], [4.48, 7.05, 22.136], [5.852, 0.049, 23.609], [0.601, 0.048, 23.607], [7.234, 0.102, 19.713], [8.599, 10.387, 18.092], [0.034, 4.902, 14.768], [9.73, 7.048, 22.134], [8.894, 9.362, 15.926], [6.266, 2.041, 12.56], [2.062, 8.398, 13.289], [7.988, 2.129, 13.121], [8.446, 5.831, 12.862], [1.611, 3.791, 13.586], [8.719, 5.022, 14.43], [10.223, 8.733, 17.866], [2.509, 10.182, 16.861], [0.601, 9.761, 15.918], [2.735, 7.36, 16.641], [5.543, 5.951, 14.424], [6.362, 1.978, 15.686], [5.012, 5.077, 18.008], [0.093, 5.994, 17.498], [4.172, 9.0, 15.805], [2.005, 8.184, 11.52], [7.86, 9.552, 14.388], [7.792, 3.448, 14.528], [0.946, 7.827, 14.681]]}, "structure_after_r2SCAN": {"cell_angstrom": [10.5, 10.5, 29.0], "elements": "O O O O Si O O Si O O O Si O O Si O O Si O O O O O O O O O O Si O Si O Si O O Si O Si O O O O Si O Si O O Si O O Si Si Si O O Si O O O O O Si Si O Si Si O Si Si Si O O O O O O O O O O O Hf Hf O Hf Hf O O O O O O O O O O O O O Hf O Hf O Hf O O O Hf O O O O Hf O O O O O Hf O Hf O Hf Hf Hf Hf Hf Hf Hf Hf O O O Hf Hf O O Hf O O O Hf O Hf O O Ga Ga O Dy Ga O O Dy O O Dy O O Dy O Ga O O", "tags": "10111101010011110011001101001001100010001001010101010111000000010100100111211111222121211122212122222212121112221111221211211111212212222222111211111111111111111111", "positions_angstrom": [[0.889, 1.717, 10.11], [8.316, 8.392, 5.515], [4.612, 3.704, 11.766], [4.642, 0.92, 14.995], [3.314, 1.1, 14.027], [1.142, 3.9, 11.483], [6.318, 6.711, 5.337], [5.077, 2.151, 11.765], [1.421, 1.264, 5.591], [6.272, 9.844, 10.542], [6.534, 1.057, 6.016], [5.37, 5.598, 6.028], [3.787, 9.752, 10.229], [4.413, 5.099, 9.582], [7.529, 9.074, 11.194], [3.839, 1.432, 12.546], [9.181, 1.003, 5.657], [1.27, 0.757, 8.888], [8.254, 9.817, 12.413], [9.742, 2.311, 12.221], [0.269, 9.429, 5.792], [5.67, 9.144, 5.824], [7.158, 7.543, 11.566], [4.564, 6.269, 11.871], [2.613, 5.385, 7.632], [6.738, 5.05, 10.999], [7.86, 4.992, 8.193], [8.038, 2.604, 7.374], [5.125, 5.034, 11.007], [3.978, 0.631, 5.792], [2.709, 4.539, 6.248], [9.007, 6.131, 10.163], [4.276, 6.468, 13.425], [3.137, 3.019, 6.545], [5.168, 0.045, 8.089], [8.206, 8.943, 8.416], [1.395, 9.691, 9.398], [0.126, 0.5, 6.174], [1.202, 4.577, 5.655], [2.591, 0.856, 7.961], [2.168, 2.091, 14.529], [9.595, 8.329, 7.837], [6.825, 8.054, 6.098], [2.887, 5.716, 13.835], [2.78, 1.459, 6.46], [5.089, 1.581, 10.253], [8.992, 4.563, 5.853], [7.921, 6.122, 11.376], [10.44, 6.802, 5.863], [8.013, 6.536, 15.523], [10.389, 5.257, 6.336], [2.556, 8.719, 10.002], [3.793, 6.082, 8.472], [3.144, 7.456, 9.112], [9.49, 3.58, 9.876], [6.498, 7.139, 15.206], [3.939, 5.173, 5.36], [8.042, 10.459, 7.85], [7.034, 8.044, 7.727], [0.086, 0.824, 7.787], [4.993, 6.322, 7.429], [9.786, 8.22, 6.222], [7.77, 4.099, 6.843], [8.546, 8.986, 9.963], [9.235, 4.966, 9.062], [5.077, 0.042, 9.706], [6.305, 4.276, 6.185], [5.329, 0.082, 6.466], [10.55, 2.893, 10.893], [7.97, 1.132, 6.738], [10.423, 5.112, 7.97], [3.961, 8.036, 13.667], [2.904, 5.513, 18.762], [2.582, 2.578, 18.255], [6.252, 7.507, 23.314], [10.4, 7.537, 19.749], [5.085, 3.852, 19.714], [7.688, 3.816, 19.242], [5.047, 0.6, 19.692], [4.776, 9.439, 17.856], [9.015, 2.256, 21.551], [2.295, 9.252, 22.94], [4.881, 0.504, 21.841], [7.805, 9.108, 17.928], [10.128, 4.006, 21.841], [6.679, 5.489, 19.266], [6.293, 5.75, 21.358], [8.076, 6.529, 18.394], [2.22, 10.932, 19.434], [10.755, 4.051, 19.535], [8.694, 7.502, 23.366], [3.442, 0.503, 23.364], [3.766, 5.754, 21.552], [5.065, 2.318, 17.473], [1.001, 7.505, 23.312], [10.519, 1.457, 17.381], [6.252, 4.003, 23.316], [1.044, 9.252, 21.355], [3.443, 4.003, 23.368], [2.294, 5.753, 22.94], [8.694, 0.503, 23.364], [7.547, 9.252, 22.941], [8.028, 0.949, 14.554], [2.295, 2.251, 22.94], [2.511, 7.887, 19.106], [1.043, 5.754, 21.354], [10.184, 0.478, 19.728], [1.135, 9.215, 19.294], [5.468, 7.495, 19.636], [3.765, 2.255, 21.552], [9.017, 9.253, 21.551], [9.014, 5.754, 21.55], [9.092, 7.655, 17.126], [2.523, 10.157, 14.025], [7.556, 1.662, 17.359], [5.658, 7.559, 16.509], [8.693, 4.005, 23.368], [6.293, 2.245, 21.358], [4.141, 7.185, 18.017], [1.042, 2.244, 21.356], [3.841, 4.052, 17.721], [6.553, 8.623, 14.507], [7.545, 2.252, 22.942], [6.283, 9.414, 19.239], [3.662, 0.766, 18.107], [1.003, 5.911, 19.178], [0.864, 2.125, 19.101], [1.656, 6.301, 15.604], [4.88, 4.004, 21.844], [6.485, 2.282, 19.172], [3.443, 7.503, 23.366], [6.293, 9.251, 21.358], [2.774, 4.675, 16.209], [10.131, 0.504, 21.839], [7.546, 5.753, 22.942], [3.765, 9.253, 21.551], [1.002, 4.005, 23.31], [4.88, 7.505, 21.841], [6.253, 0.504, 23.314], [1.002, 0.504, 23.312], [7.567, 0.53, 19.602], [8.908, 10.852, 18.063], [0.179, 5.078, 14.69], [10.131, 7.504, 21.839], [9.228, 9.145, 15.52], [6.433, 2.016, 12.618], [2.21, 8.507, 13.14], [8.189, 2.182, 13.112], [8.686, 5.764, 12.717], [1.626, 3.915, 13.484], [8.86, 5.136, 14.358], [10.457, 9.249, 17.636], [2.619, 10.316, 16.733], [0.782, 10.224, 15.642], [3.047, 7.532, 16.399], [5.615, 6.086, 14.308], [6.532, 2.165, 15.532], [5.343, 5.446, 17.733], [0.345, 6.461, 17.245], [4.341, 9.199, 15.538], [2.006, 8.174, 11.426], [8.064, 9.637, 14.195], [7.929, 3.562, 14.468], [1.136, 8.026, 14.556]]}, "notes_on_the_results": {"known_limit": "Where our DFT code holds a lanthanide's 4f shell in the core, it uses pslibrary's PAW files with an added f projector. That projector was set by agreement with VASP, so a repeat in VASP isn't wholly independent. "}, "run_times": ["melt and quench of 2 cells with the learned potential PET-MAD, 64 runs (164 atoms): 2,379 to 7,115 s each on 4 vCPUs (AMD EPYC, Intel Xeon).", "r²SCAN relaxation in our DFT code, 128 runs (164 atoms): 133 to 1,207 s each on 16 vCPUs (AMD EPYC, Intel Xeon).", "HSE06 single point in our DFT code, 4 runs (164 atoms): 446 to 975 s each on 16 vCPUs (AMD EPYC, Intel Xeon)."]}